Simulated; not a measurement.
{"formula": "FeRuRhSn", "space_group": "F-43m", "property": "Mössbauer parameters", "of": {"nucleus": "119Sn"}, "method": {"name": "r²SCAN", "program": "dft", "known_error": "In our tests its isomer shifts missed 27 measured ones by 0.12 mm/s on average, and its splittings were typically a quarter off, and too large for tin(II)."}, "notes": ["The parameters are for atoms at rest. Velocities are for the γ ray of 23.87 keV.", "The hyperfine field rests on the calculated magnetic order, leaves out its orbital and dipolar parts, and isn't given as a value. At Sb in Pd₂MnSb it was 15% too large (Phys. Rev. C 13, OSTI 7362589).", "The isomer shift is against CaSnO₃ or SnO₂, from the density at the nucleus by a straight line that is fitted to the measured shifts of 27 sites. How well it ranks similar crystals hasn't been tested.", "The values leave out spin–orbit coupling.", "The remaining notes are on the crystal's structure and ground state.", "The magnetic orders were compared without spin–orbit coupling, which is strong on Ru, and can change which is lowest.", "r²SCAN can give a metal moments that are too large, or that the real one lacks, and can choose the wrong order."], "structure": {"cell": {"a": 6.202}, "sites": [["Fe", "4a", 0, 0, 0], ["Ru", "4c", 0.25, 0.25, 0.25], ["Rh", "4d", 0.75, 0.75, 0.75], ["Sn", "4b", 0.5, 0.5, 0.5]], "relaxed_in": "r²SCAN", "starting_structure": "a calculated one from the Alexandria database"}, "values": {"sites": {"Sn": {"isomer_shift_mm_per_s": 1.22, "quadrupole_splitting_mm_per_s": 0, "contact_hyperfine_field_T": null}}}, "ground_state": {"method": "r²SCAN", "program": "dft", "energy_above_hull_meV_per_atom": 0, "magnetic_order": "ferromagnetic"}, "notes_on_the_results": {"notes": ["At Sn the calculation gives a contact hyperfine field of +17.6 T, counted as positive along the crystal's net spin moment.", "By Löwdin's projections, Sn's valence shell holds 1.30 s and 2.94 p electrons. These counts move charge from anions to cations, so they compare only between sites with like neighbours, and to about 0.03 electron. In a few test crystals an s electron was worth about +3.6 mm/s of shift, and a p electron −0.4."]}, "run_times": {"this_property": ["r²SCAN single point with electric field gradients (4 atoms, 26×26×26 k-mesh, spin-polarised): 59 s on 16 vCPUs (Intel Xeon).", "r²SCAN single point with electric field gradients (4 atoms, 19×19×19 k-mesh, spin-polarised): 2.1 min on 4 vCPUs (Intel Xeon).", "r²SCAN single point (4 atoms, 15×15×15 k-mesh, spin-polarised): 88 s on 4 vCPUs (Intel Xeon).", "Together these used 30 vCPU-minutes."]}}